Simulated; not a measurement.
{"formula": "LuCu2O4", "space_group": "I4_1/a", "property": "phonon spectrum", "method": {"name": "harmonic phonons by finite displacements in r²SCAN", "program": "The DFT code for the forces and phonopy 4.13 for the interpolation, with our own scripts for the force constants and sums", "known_error": "In our tests of r²SCAN on magnetic insulators, mostly with a U, the highest optical frequency at Γ, without any longitudinal shift, was typically 1% from the measured one and at worst 35% (17 crystals), and the entropy, which lacks the spins' part, up to 22% too low (4)."}, "notes": ["The force constants are from frozen waves at 6 distinct wavevectors, on a superlattice that is at least 11 Å across.", "Its magnetic state has less symmetry than its space group, as has any distortion that comes with it, which can split modes, and where it makes two kinds of one named point, the softer is listed.", "The LO–TO splitting is from Born charges and ε∞ found by perturbation theory with PBEsol+U, on the crystal as relaxed in PBEsol+U, with a U of 7 eV on Cu, so the longitudinal modes and the highest frequency are less sure than the rest.", "The sums over the modes are given whether or not the crystal survives to each temperature, and leave out anharmonicity, thermal expansion and the spins' part.", "An instability between the calculated wavevectors could be missed, as could a weak one to a uniform strain.", "The Debye temperature is that of a Debye spectrum with the same mean frequency, and can lie far from the usual one, which rests on the sound waves.", "The dispersion's lines are in the reciprocal axes of the conventional cell, and run from Γ up to the wave that doubles the primitive cell. A point with * is interpolated, which is least sure for the lowest branches, and can make a real mode imaginary. At ζ = 0 the longitudinal modes have their shift for that direction. The moments make some equivalent directions unlike. Each line is only one of those, and its indices don't say which.", "Wavevectors q are in the reciprocal axes of the conventional cell.", "The remaining notes are on the crystal's structure and ground state.", "r²SCAN can choose the wrong magnetic order, or give one to a crystal that really has none."], "caution": "The crystal's structure or ground state is in some doubt; see the notes after the results.", "values": {"has_imaginary_modes": false, "highest_frequency_cm-1": 665, "optical_frequencies_at_gamma_cm-1": [136, 141, 142, 146, 148, 154, 174, 183, 188, 199, 201, 210, 248, 262, 305, 308, 333, 343, 345, 362, 384, 404, 429, 449, 452, 473, 488, 511, 514, 518, 524, 536, 540, 557, 594, 609, 619, 628, 662], "frequencies_at_zone_boundary_cm-1": {"q = (1/2, 0, 1/2)": [75, 94, 98, 111, 127, 142, 148, 153, 163, 165, 187, 188, 195, 207, 211, 226, 244, 291, 299, 329, 347, 373, 385, 393, 404, 421, 427, 445, 465, 473, 489, 502, 525, 534, 562, 563, 589, 602, 610, 612, 636, 665], "q = (0, 0, 1)": [92, 95, 96, 102, 127, 130, 137, 158, 172, 186, 187, 188, 190, 206, 209, 216, 230, 252, 321, 343, 354, 383, 389, 390, 399, 410, 419, 446, 476, 478, 487, 510, 510, 522, 564, 579, 587, 596, 606, 610, 648, 657], "q = (1/2, 1/2, 0)": [99, 99, 111, 111, 121, 121, 148, 148, 174, 174, 185, 185, 192, 192, 220, 220, 270, 270, 331, 331, 343, 343, 389, 389, 408, 408, 432, 432, 468, 468, 506, 506, 538, 538, 561, 561, 583, 583, 624, 624, 639, 639]}, "dispersion_cm-1": {"(ζ, 0, 0)": {"ζ = 0": [0, 0, 0, 136, 142, 143, 146, 148, 154, 174, 188, 189, 199, 203, 210, 262, 266, 305, 308, 333, 343, 345, 366, 392, 404, 429, 449, 452, 474, 488, 514, 518, 524, 526, 536, 540, 557, 609, 619, 622, 639, 662], "ζ = 1/2*": [74, 80, 110, 113, 123, 146, 149, 152, 157, 167, 179, 192, 197, 203, 208, 229, 249, 284, 311, 340, 341, 365, 380, 395, 411, 419, 434, 438, 474, 481, 483, 495, 531, 531, 558, 563, 576, 593, 614, 627, 645, 658], "ζ = 1": [92, 95, 96, 102, 127, 130, 137, 158, 172, 186, 187, 188, 190, 206, 209, 216, 230, 252, 321, 343, 354, 383, 389, 390, 399, 410, 419, 446, 476, 478, 487, 510, 510, 522, 564, 579, 587, 596, 606, 610, 648, 657]}, "(ζ, ζ, 0)": {"ζ = 0": [0, 0, 0, 136, 141, 142, 146, 148, 159, 174, 188, 191, 199, 201, 210, 257, 268, 305, 308, 333, 343, 345, 362, 397, 404, 429, 449, 452, 487, 488, 514, 518, 524, 524, 536, 540, 557, 609, 610, 619, 642, 662], "ζ = 1/4*": [63, 64, 110, 113, 121, 133, 146, 155, 161, 171, 188, 195, 198, 200, 203, 238, 265, 294, 310, 341, 353, 355, 364, 401, 410, 415, 428, 431, 485, 497, 501, 507, 520, 525, 549, 558, 571, 592, 610, 633, 649, 653], "ζ = 1/2": [99, 99, 106, 106, 128, 128, 154, 154, 165, 165, 195, 195, 200, 200, 204, 204, 276, 276, 329, 329, 358, 358, 385, 385, 398, 398, 426, 426, 480, 480, 509, 509, 524, 524, 553, 553, 590, 590, 629, 629, 647, 647]}, "(0, 0, ζ)": {"ζ = 0": [0, 0, 0, 136, 141, 142, 148, 154, 155, 174, 183, 193, 199, 201, 212, 248, 262, 305, 310, 333, 343, 345, 361, 384, 404, 436, 449, 457, 473, 488, 511, 517, 518, 535, 536, 540, 557, 594, 609, 628, 637, 663], "ζ = 1/2*": [48, 53, 107, 124, 130, 139, 141, 162, 167, 174, 180, 189, 189, 193, 214, 231, 239, 290, 323, 327, 340, 367, 374, 401, 408, 413, 424, 461, 483, 489, 492, 504, 509, 531, 547, 563, 565, 603, 620, 629, 636, 651], "ζ = 1": [92, 95, 96, 102, 127, 130, 137, 158, 172, 186, 187, 188, 190, 206, 209, 216, 230, 252, 321, 343, 354, 383, 389, 390, 399, 410, 419, 446, 476, 478, 487, 510, 510, 522, 564, 579, 587, 596, 606, 610, 648, 657]}}, "density_of_states": {"bin_width_cm-1": 40, "percent_of_modes": [0, 2, 7, 10, 12, 7, 3, 4, 6, 6, 7, 5, 7, 7, 6, 7, 4]}, "mean_frequency_cm-1": 349, "mean_frequency_by_element_cm-1": {"Lu": 129, "Cu": 255, "O": 452}, "debye_temperature_of_the_mean_frequency_K": 670, "widest_gap_cm-1": 0, "zero_point_energy_meV_per_atom": 65.0, "vibrational_free_energy_meV_per_atom": {"50 K": 65, "100 K": 63, "200 K": 55, "298 K": 38, "600 K": -48, "1000 K": -218}, "vibrational_entropy_J_per_K_mol_atoms": {"50 K": 1.1, "100 K": 4.6, "200 K": 12.4, "298 K": 19.4, "600 K": 34.4, "1000 K": 46.6}, "isochoric_heat_capacity_J_per_K_mol_atoms": {"50 K": 2.7, "100 K": 7.7, "200 K": 15.2, "298 K": 19.3, "600 K": 23.2, "1000 K": 24.3}, "isochoric_specific_heat_at_298_K_J_per_g_K": 0.368, "mean_on_site_force_constant_N_per_m": {"Lu": 199, "Cu": 322, "O": 209}, "rms_displacement_along_one_axis_at_298_K_Å": {"Lu": 0.062, "Cu": 0.064, "O": 0.073}, "rms_displacement_along_one_axis_at_0_K_Å": {"Lu": 0.029, "Cu": 0.037, "O": 0.052}, "rms_displacement_by_axis_at_298_K_Å": {"Lu": {"c": 0.059, "perpendicular to c": 0.064}, "Cu": {"c": 0.057, "perpendicular to c": 0.067}, "O": {"c": 0.065, "perpendicular to c": 0.076}}}, "structure": {"origin_choice": 2, "cell": {"a": 5.569, "c": 9.492}, "sites": [["Lu", "4a", 0, 0.25, 0.125], ["Cu", "8d", 0, 0, 0.5], ["O", "16f", 0.1486, 0.0455, 0.3224]], "relaxed_in": "r²SCAN", "starting_structure": "a calculated one from the Materials Project"}, "ground_state": {"method": "r²SCAN", "program": "dft", "energy_above_hull_meV_per_atom": 0, "magnetic_order": "antiferromagnetic"}, "notes_on_the_results": {"notes": ["The optical frequencies at Γ are without the shift of the longitudinal modes, which takes none above the highest.", "The zone's boundary is listed only where a wave doubles the cell. The softest mode there has 74% of its kinetic energy on Lu, 13% on Cu and 13% on O, and moves the atoms mostly perpendicular to c.", "The spectrum has no gap wider than 6 cm⁻¹.", "The forces are those of its calculated antiferromagnetic order at 0 K.", "The remaining notes are on the crystal's structure and ground state.", "In its magnetic order, a distortion strains the crystal by up to 1.8% and shifts atoms by up to 0.05 Å, which is averaged out in the structure that is given.", "Without a U, the gap in r²SCAN of a compound with moments on an open d shell can be several times too narrow."]}, "run_times": {"this_property": ["r²SCAN single point, 114 runs (spin-polarised): from 52 s (14 atoms, 480 k-points) to 5.0 min (28 atoms, 240 k-points) on 16 vCPUs, summing to 4.2 h.", "PBEsol+U single point, 4 runs (14 atoms, spin-polarised): from 14 s (32 k-points, light settings) to 26 s (4×4×4 k-mesh) on 4 vCPUs (AMD EPYC), summing to 76 s.", "PBEsol+U single point (14 atoms, 256 k-points, spin-polarised): 22 s on 16 vCPUs (AMD EPYC).", "PBEsol+U search for the lowest filling of the orbitals, 2 runs (14 atoms, 16 k-points, spin-polarised, light settings): 11 to 15 s each on 4 vCPUs (AMD EPYC).", "PBEsol+U relaxation (14 atoms, 128 k-points, spin-polarised, 7 steps): 32 s on 16 vCPUs (AMD EPYC).", "PBEsol+U single point with band energies, 3 runs (14 atoms, 256 k-points, spin-polarised): from 23 s (bands at 67 k-points) to 61 s (bands at 447 k-points) on 16 vCPUs (AMD EPYC), summing to 1.8 min.", "PBEsol+U DFPT permittivity and Born charges with their ground state (14 atoms, 256 k-points, 1,760-point k-mesh for the field's response in a reduced basis, spin-polarised): 28 min on 32 vCPUs (Intel Xeon).", "phonopy, phonon spectrum and thermal properties from given force constants (14 atoms): 4 s on 4 vCPUs (AMD EPYC).", "phonopy, phonon density of states from given force constants (14 atoms): 2 s on 4 vCPUs (AMD EPYC).", "phonopy, phonon dispersion from given force constants (14 atoms): 1 s on 4 vCPUs (AMD EPYC).", "Together these used 84 vCPU-hours."]}}